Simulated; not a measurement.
{"film": "Ru", "face": "Ru(0001)", "precursor": "Ru3(CO)12", "co_reactants": ["N2O"], "about": "A calculated cycle of thermal atomic layer deposition (ALD), in growth on one face of the film itself, so it says nothing of nucleation on another material. Its values are calculated, and use a measurement only where they say so. The precursor and the process may never have been tried, and volatility wasn't calculated. * marks an adsorbed species, (g) a gas and (s) a solid. Formulas show which atoms are joined, and no multiple bonds.", "caveat": "In rev-vdW-DF2's tests of this slab with Cl, CO and an adatom, a finer k-mesh than the energies' moved an energy of adsorption by up to 0.01 eV (0.5%), a wider cell (where the site was the same) by 0.01 eV (0.6%), and more held layers by 0.07 eV (3.3%), where the percentages are of those energies' mean size.", "series": ["Thermal ALD on Ru(0001) with N2O, in which the metal's precursor changes", "Thermal ALD on Ru(0001) from Ru3(CO)12, in which the co-reactant changes", "Thermal ALD from Ru3(CO)12 and N2O, in which the film or its face changes"], "conditions": "Ru3(CO)12 at 10 Pa for 2 s, then N2O at 100 Pa for 10 s, each followed by 5 s in vacuum. Single Ru(CO)4 units are in equilibrium with larger molecules, which are taken to land as such units with no barrier.", "method": {"slab": "The slab was cut from the crystal at rev-vdW-DF2's lattice (a = 2.711, c = 4.276 Å), and is 6.4 Å thick, with its lowest 50% of atoms held.", "dft": "Plane-wave PAW DFT in our DFT code. Each adsorbed fragment and each step was calculated alone on a slab about 11 to 14 Å wide. Learned potentials proposed poses and paths, and rev-vdW-DF2 gave the structures and the adsorbates' harmonic vibrations. r²SCAN+rVV10, optB88-vdW and RPBE are single points on those. optB88-vdW is close kin to rev-vdW-DF2, so their agreement shows little. RPBE has no dispersion, and can leave a molecule unbound on those structures, which acts as a false barrier to its landing, so its kinetics means little for bulky precursors.", "network": "The steps were listed by rule: the loss of each ligand, the scissions of small fragments, chosen transfers of H and of ligands, and the ways to volatile products. A step outside that list may be faster. A metal complex or silane that any of our cycles doses is taken only in the pose in which it lands, even where a step makes it on the face. Some have a form that is lower by 0.2 to about 2 eV, so such a step can be far too slow. No step here joins C* to C2*, which can matter. ", "rates": "Harmonic transition-state theory, on the adsorbates' own modes less a saddle's lowest, with those under 50 cm⁻¹ raised to that, and ideal gases with their full entropy. There's no tunnelling, and equivalent paths count once. Diffusion and a molecule's landing in its adsorbed state are assumed to have no barrier. An atom joins or leaves a solid, with no barrier, as a bare adatom. On a flat face a lone one usually lies well above the solid, so the last ligand may leave more easily at a real step or island. A metal atom can also do so with one of the face's O, as at a kink, and in a further run with one halogen. Either can give etching, which may or may not be real. Where DFT's layers of a compound film's own elements, or of Al or Zn, gather into islands, atoms also pass straight between those and the solids, which can speed etching as well as growth, though a step's values are a lone adatom's. Other atoms first have to leave theirs.", "simulation": "Our own mean-field rate equations, with 15 sites a nm² and nothing fitted to measurements, ran from the clean face for up to 100 cycles. Residues can go on building up for thousands, so even a growth that isn't marked as still changing may later fall, or stop. By-products never return, one with a metal, Si or B but no C or H leaves no faster than its vapour pressure in that functional allows (where it isn't also a reactant, and the calculated solids and 100 Pa of O2 can make it up; RPBE's is often many powers of ten above the others', and can give false etching), and the face keeps its structure. In a cycle, residues stay on top and block the face, and a solid that their chemical potentials favour is only noted. The precursor was also run by itself, on the steps that all its cycles on this face share, and once more with its metal's carbides, nitrides, oxides and phosphides free to grow and one atomic layer of the film within reach. Any carbon of its own can also become graphite, with no barrier, in a third such run, and in no other. In those three its own O, and its N except on a nitride, are crowded as its other fragments are. No other solid has a surface of its own, so the model can miss the growth of an oxide that ends a real window. The cycles ended sooner only where they repeated exactly, or were very slow to integrate. Any others are marked as still changing if their deposit varied by over 5% plus 0.005 atoms a nm² in the last 30, unless they swing. A swing's mean can depend on the time steps. Bare foreign adatoms that are under 1e-20 a site name no solid, unless the face also holds islands of them, or bare carbon chains.", "crowding": "A fragment's binding weakens as in DFT's layers of it, or of one with the same two or more atoms other than H, and steeply beyond the densest, which a small cell can make too sharp for a large ligand. Any other, and NH3, is raised by the layer's spreading pressure times its van der Waals footprint, and if it's volatile by at most its binding. Any attraction in DFT's layers is left out, unless single atoms gather into islands. A gas with a calculated vapour pressure counts as volatile above 1e-4 Pa, a sharp switch that can itself start or stop the growth. Only this cycle's own layers lend their curves, so another cycle on this face may crowd the same fragment differently. A molecule that may lie on top of the layer takes almost no room, so one that evaporates slowly can pile up past a layer. A metal complex's saddle is raised as its reactants are, and any other by the mean of its two sides. There are no hydrogen bonds between unlike species, so NH3 and H2O are hindered too much. In 5678 of our rev-vdW-DF2 calculations of a fragment or a saddle in a layer of another, made after this rule was chosen, the mean rise was 0.52 eV, and 0.80 eV by this rule, whose mean error was 0.50 eV (77% of the rises' mean size). 40% of those layers were of O, CO, Cl or F, and 75% on pure metals. A full layer can jam, since a step's products need their whole size in it, which can give a false lack of growth. Growth can be very sensitive to those sizes: making one residue 7% smaller cut one cycle's a hundredfold, and giving fragments that differ only in H their own sizes, in place of one, moved some onsets by over 200 K, in several functionals alike. The model also assumes that H crowds only H, that bare metal atoms crowd only each other, that a co-reactant's own O, N, halogen, Si, B, Al or Zn species crowd only each other (but for O beside a halide or oxide precursor), and that all the rest crowd each other. In DFT's layers those groups do crowd each other. The assumption stands in for a real layer's defects and for reactions on top of it, so the groups' amounts can add up to more than a real face holds. One further run has a single group."}, "checks_against_measurements": ["This model missed our pass mark against published processes (70% of each outcome right, and temperatures within 50 K, better than guessing their median and 75% in order). So did an earlier version, whose cases guided its changes. It ran at its own doses, on flat faces, and is fitted to no case, but wasn't built blind to any. Growth counted, self-limited or not, at any temperature that the paper tried, unless one foreign solid stayed favoured. The figures are rev-vdW-DF2's. Its new cases are too few for a pass. Of 6 processes that grew the metal, it grew it in 3, but all of those are just old cases with one more dose. In 6 that grew an oxide or a nitride, it grew no metal, but nothing else either. For 7 precursors, its temperatures of decomposition were a mean 219 K from the published ones (42% of the absolute temperature; +162 K with its sign), or 120 K (23%; +40 K) if their carbon can become graphite, against 85 K for guessing their median. Many of the published ones are only upper bounds, and one is disputed. On the old cases, which are no test of the changes, it grew the metal in 19 of the 24 that did (RPBE in 4, and rev-vdW-DF2 in 2 if every adsorbate crowds every other), and wrongly in 3 of the 11 that didn't. It was off by 78 K (16%; +58 K) in 18 lowest reported temperatures of growth, against 47 K for guessing, and by 267 K (50%; +255 K) in 8 of decomposition, or 126 K (24%; +37 K) with graphite, against 86 K. Temperatures outside 50 to 650 °C count as those ends, and without graphite 9 of the 15 precursors didn't decompose below 650 °C. Most of the processes that grew the metal burn the ligands of Ru, Rh or Ir, and none confirms the model's growth from a chloride, or of a silicide or an aluminide.", "Against the tabulated enthalpies of 26 whole reactions of 12 precursors (halides, carbonyls and RuO₄), for each molecule of precursor, the mean absolute error was 1.57 eV (47% of the mean size) in rev-vdW-DF2, 1.59 (47%) in r²SCAN+rVV10, 1.94 (57%) in optB88-vdW and 1.76 (52%) in RPBE. Every one was too far uphill in every method, so the methods' spread doesn't show this error. VASP repeated three of them in all but RPBE, and was a further 0.05 to 0.36 eV uphill (2% to 13% of the error). In rev-vdW-DF2, 93 differences between them of over 0.3 eV (5.1 on average) were 15% off, and 95% had the right sign. So rev-vdW-DF2 missed our pass mark (0.5 eV and 15%). For 3 that burn two precursors' ligands, the mean absolute error was 5.53 eV (8.9% of the mean size) in rev-vdW-DF2, 4.46 (7.1%) in r²SCAN+rVV10, 5.67 (9.1%) in optB88-vdW and 4.88 (7.8%) in RPBE. So rev-vdW-DF2 missed our pass mark (the same).", "Against 15 barriers of small molecules on Ru, Rh, Ir and NiAl, derived from measurements (three are those of functionals that match molecular beams, one of them RPBE), the mean absolute error was 0.41 eV (46% of the mean size) in rev-vdW-DF2, 0.50 (55%) in r²SCAN+rVV10, 0.35 (39%) in optB88-vdW and 0.16 (18%) in RPBE. On average rev-vdW-DF2 put the 7 from the gas 0.56 eV (77%) too low, the 5 splittings on the surface 0.29 eV (31%) too low and the 3 recombinations 0.28 eV (22%) too high. In rev-vdW-DF2, 29 differences between them of over 0.2 eV (0.87 on average) were 58% off, and 86% had the right sign. So rev-vdW-DF2 missed our pass mark (0.2 eV and 25%, with differences under 50% off and 85% right in sign). RPBE met it. Trends between faces are barely tested. No measured case had a halogen, a precursor or a large ligand, or was on Mo or a silicide.", "Against 9 binding energies of H, O and small molecules on Ru, Rh and Ir, derived from measurements, the mean absolute error was 0.33 eV (29% of the mean size) in rev-vdW-DF2, 0.49 (43%) in r²SCAN+rVV10, 0.33 (29%) in optB88-vdW and 0.29 (25%) in RPBE. In rev-vdW-DF2, all of them were too strong. RPBE's error is mostly that of NH₃ and two alkanes, which it binds too weakly or not at all. In rev-vdW-DF2, 7 differences between them of over 0.2 eV (0.61 on average) were 25% off, and 100% had the right sign. So rev-vdW-DF2 missed our pass mark (0.2 eV and 25%, with differences under 50% off and 85% right in sign). Trends between faces are barely tested. No measured case had a halogen, a precursor or a large ligand, or was on Mo or a compound."], "this_network": {"fragments": 21, "steps": {"with a saddle": 17, "with no saddle on their lowest proposed path": 1, "with an estimated top": 2}, "layers": 7}, "how_steps_are_given": "Each functional's list is the reaction energy and the barrier (electronic, in eV), and log10 of the rate constant per second at 200, 300 and 400 °C. All are for the bare face, and count from reactants that lie apart, so crowding changes them. A rate is the constant times each reactant's coverage, and a landing's is for one site at its dose's pressure. The bonds and the prefactor are rev-vdW-DF2's, and the prefactor goes with the electronic barrier at 300 °C. The lists of fastest steps rank only scissions, chosen transfers and desorption, and not additions or most other reverse steps, which may be faster.", "cycle": {"simulation": "rev-vdW-DF2's at 75 °C", "outcome": "self-limited growth", "its last cycle's balance for each Ru atom, to two figures, without traces but with side reactions, which an endless supply of gas can make huge": "0.33 Ru3(CO)12(g) + 2.8 N2O(g) → Ru(s) + 2.8 CO2(g) + 1.2 CO(g) + 2.8 N2(g)", "route": "One closed route along that cycle's net flows, for one unit of Ru. Others run beside it, so its net reaction needn't be the balance.", "net": {"reaction": "1/3 Ru3(CO)12(g) + 4 N2O(g) → Ru(s) + 4 CO2(g) + 4 N2(g)", "electronic energy, and free energy at 200, 300 and 400 °C with each gas at 1 bar, in eV": {"rev-vdW-DF2": [-10.68, -13.14, -13.62, -14.1], "r²SCAN+rVV10": [-11.13, -13.59, -14.07, -14.55], "optB88-vdW": [-10.85, -13.31, -13.79, -14.27], "RPBE": [-11.07, -13.53, -14.01, -14.49]}, "agreement": "The functionals agree on the sign at 300 °C, where they differ by up to 0.45 eV, or 3% of its mean size.", "by_other_methods": {"about": "Enthalpy at 298 K, partly from measurement. The gases and the solid's free atoms are in each method, in Gaussians, with rev-vdW-DF2's vibrations. The atoms condense by their elements' measured enthalpies of sublimation (CRC Handbook, 2000), and a compound forms from its elements in rev-vdW-DF2. It has no spin–orbit coupling, whose lowering of a heavy atom would put deposition further downhill. No rate or simulation uses it. Against the tabulated enthalpies of 12 reductions of gaseous halides and oxides by H₂, the mean absolute error was 0.46 eV (20% of the mean size) in ωB97M-V, 0.55 (23%) in ωB97M(2) and 0.35 (15%) in CCSD(T). So ωB97M-V missed our pass mark (0.5 eV and 15%). On the 26 reactions by which the slabs' methods were checked, the mean absolute error was 0.72 eV (21% of the mean size) in ωB97M-V, 0.85 (25%) in ωB97M(2) and 0.32 (9.4%) in CCSD(T). On the 3 that burn ligands, the mean absolute error was 1.68 eV (2.7% of the mean size) in ωB97M-V, 1.68 (2.7%) in ωB97M(2) and 0.32 (2.1%) in CCSD(T) (on the 1 that gave a value). No scored case had Rh or Ir.", "enthalpy_at_25_°C_eV": {"ωB97M-V": -13.88, "ωB97M(2)": -12.68}}}, "doses": [{"dose": "Ru3(CO)12", "sum": "1/3 Ru3(CO)12(g) + 4 O* → Ru(s) + 4 CO2(g)", "steps": [{"step": "Ru3(CO)12(g) → 3 Ru(CO)4*", "times": "1/3", "rev-vdW-DF2": [-8.9, 0.0, 3.5, 3.4, 1.7], "r²SCAN+rVV10": [-10.4, 0.0, 3.5, 3.5, 3.3], "optB88-vdW": [-8.04, 0.0, 3.5, 3.4, 1.8], "RPBE": [-4.17, 0.0, -3.2, -6.9, -9.4]}, {"step": "Ru(CO)4* → Ru(CO)3* + CO*", "rev-vdW-DF2": [-0.49, 0.24, 11.0, 11.5, 11.9], "r²SCAN+rVV10": [-0.46, 0.36, 9.8, 10.5, 11.0], "optB88-vdW": [-0.59, 0.1, 12.5, 12.8, 12.9], "RPBE": [-0.72, 0.0, 13.0, 13.1, 13.1], "bonds_at_the_saddle": "Ru–O 2.75 Å", "log10_prefactor": 13.6}, {"step": "Ru(CO)3* → Ru(CO)2* + CO*", "note": "Its top isn't a converged saddle, but is held where a learned potential's was.", "rev-vdW-DF2": [-0.11, 0.21, 11.0, 11.3, 11.6], "r²SCAN+rVV10": [-0.18, 0.24, 10.7, 11.1, 11.4], "optB88-vdW": [-0.08, 0.23, 10.8, 11.2, 11.5], "RPBE": [-0.05, 0.26, 10.4, 10.9, 11.2], "log10_prefactor": 13.2}, {"step": "Ru(CO)2* → Ru(CO)* + CO*", "rev-vdW-DF2": [0.18, 0.41, 9.1, 9.9, 10.5], "r²SCAN+rVV10": [0.25, 0.51, 8.0, 9.0, 9.7], "optB88-vdW": [0.07, 0.33, 10.0, 10.6, 11.1], "RPBE": [-0.23, 0.13, 12.1, 12.4, 12.6], "bonds_at_the_saddle": "Ru–O 3.27 Å", "log10_prefactor": 13.5}, {"step": "Ru(CO)* → Ru* + CO*", "rev-vdW-DF2": [-0.19, 0.27, 10.0, 10.5, 10.9], "r²SCAN+rVV10": [-0.21, 0.27, 9.9, 10.5, 10.8], "optB88-vdW": [-0.22, 0.26, 10.1, 10.5, 10.9], "RPBE": [-0.22, 0.31, 9.6, 10.2, 10.6], "bonds_at_the_saddle": "Ru–C 2.84 Å", "log10_prefactor": 12.9}, {"step": "CO* + O* → CO2*", "times": "4", "rev-vdW-DF2": [1.39, 1.67, -4.9, -1.8, 0.4], "r²SCAN+rVV10": [1.45, 1.85, -6.7, -3.3, -0.9], "optB88-vdW": [1.46, 1.68, -5.0, -1.9, 0.3], "RPBE": [1.5, 1.68, -4.9, -1.8, 0.3], "bonds_at_the_saddle": "O–C 1.69 Å", "log10_prefactor": 12.9}, {"step": "CO2* → CO2(g)", "times": "4", "rev-vdW-DF2": [0.5, 0.5, 10.9, 11.8, 12.4], "r²SCAN+rVV10": [0.74, 0.74, 8.3, 9.7, 10.6], "optB88-vdW": [0.45, 0.45, 11.4, 12.2, 12.8], "RPBE": [-0.37, 0.0, 13.0, 13.1, 13.1], "log10_prefactor": 16.2}, {"step": "Ru* → Ru(s)", "reaction_energy_eV": {"rev-vdW-DF2": -1.34, "r²SCAN+rVV10": -1.37, "optB88-vdW": -1.26, "RPBE": -1.24}}]}, {"dose": "N2O", "sum": "4 N2O(g) → 4 N2(g) + 4 O*", "steps": [{"step": "N2O(g) → N2O*", "times": "4", "rev-vdW-DF2": [-1.25, 0.0, 5.1, 5.0, 5.0], "r²SCAN+rVV10": [-1.47, 0.0, 5.1, 5.0, 5.0], "optB88-vdW": [-1.22, 0.0, 5.1, 5.0, 5.0], "RPBE": [-0.2, 0.0, 3.6, 3.3, 3.1]}, {"step": "N2O* → N2* + O*", "times": "4", "rev-vdW-DF2": [-2.83, 0.04, 12.1, 12.2, 12.2], "r²SCAN+rVV10": [-2.99, 0.02, 12.3, 12.3, 12.4], "optB88-vdW": [-2.95, 0.04, 12.1, 12.2, 12.2], "RPBE": [-3.04, 0.08, 11.7, 11.9, 12.0], "bonds_at_the_saddle": "N–O 1.43 Å", "log10_prefactor": 12.6}, {"step": "N2* → N2(g)", "times": "4", "rev-vdW-DF2": [0.74, 0.74, 8.0, 9.2, 10.1], "r²SCAN+rVV10": [0.84, 0.84, 7.0, 8.4, 9.3], "optB88-vdW": [0.73, 0.73, 8.1, 9.3, 10.2], "RPBE": [0.31, 0.31, 12.6, 13.0, 13.1], "log10_prefactor": 15.8}]}]}, "competing_reactions": {"fastest_steps_of_each_reactant_and_ligand": {"Ru(CO)4*": [{"step": "Ru(CO)4* → Ru(CO)3* + CO*", "values": "as above"}, {"step": "Ru(CO)4* + O* → Ru(CO)3* + CO2*", "note": "Its top isn't a converged saddle, but is held where a learned potential's was.", "rev-vdW-DF2": [0.9, 1.75, -4.8, -1.5, 0.8], "r²SCAN+rVV10": [0.99, 1.88, -6.2, -2.7, -0.2], "optB88-vdW": [0.87, 1.7, -4.2, -1.1, 1.1], "RPBE": [0.77, 1.67, -4.0, -0.9, 1.3], "log10_prefactor": 13.8}, {"step": "Ru(CO)4* → Ru(CO)4(g)", "rev-vdW-DF2": [4.19, 4.19, -25.0, -17.3, -11.9], "r²SCAN+rVV10": [4.85, 4.85, -32.2, -23.2, -16.9], "optB88-vdW": [3.91, 3.91, -22.1, -14.8, -9.8], "RPBE": [2.11, 2.11, -3.0, 1.0, 3.7], "log10_prefactor": 19.5}], "N2O*": [{"step": "N2O* → NO* + N*", "rev-vdW-DF2": [-2.16, 0.07, 12.2, 12.3, 12.4], "r²SCAN+rVV10": [-2.24, 0.1, 11.9, 12.1, 12.2], "optB88-vdW": [-2.15, 0.07, 12.2, 12.4, 12.4], "RPBE": [-2.19, 0.05, 12.4, 12.5, 12.5], "bonds_at_the_saddle": "N–N 1.62 Å", "log10_prefactor": 12.9}, {"step": "N2O* → N2* + O*", "values": "as above"}, {"step": "N2O* → N2O(g)", "rev-vdW-DF2": [1.25, 1.25, 3.3, 5.6, 7.2], "r²SCAN+rVV10": [1.47, 1.47, 1.0, 3.7, 5.6], "optB88-vdW": [1.22, 1.22, 3.7, 5.9, 7.5], "RPBE": [0.2, 0.2, 13.0, 13.1, 13.1], "log10_prefactor": 16.6}], "CO*": [{"step": "CO* → CO(g)", "rev-vdW-DF2": [2.03, 2.03, -5.3, -1.7, 0.8], "r²SCAN+rVV10": [2.22, 2.22, -7.3, -3.4, -0.6], "optB88-vdW": [1.99, 1.99, -4.8, -1.3, 1.1], "RPBE": [1.65, 1.65, -1.2, 1.7, 3.7], "log10_prefactor": 16.2}, {"step": "CO* → C* + O*", "rev-vdW-DF2": [-0.25, 2.03, -8.7, -5.1, -2.5], "r²SCAN+rVV10": [-0.44, 2.07, -9.1, -5.4, -2.8], "optB88-vdW": [-0.18, 2.13, -9.8, -5.9, -3.2], "RPBE": [0.21, 2.42, -12.9, -8.5, -5.4], "bonds_at_the_saddle": "C–O 1.77 Å", "log10_prefactor": 12.8}]}, "the_precursor_alone": {"about": "One dose and purge of the precursor on the clean face at 400 °C, in rev-vdW-DF2's simulation.", "gases_given_off_less_taken_up_per_nm2": {"CO(g)": 560000, "Ru(CO)4(g)": -140000, "Ru3(CO)12(g)": -1600}, "left_on_each_nm2": {}, "one_of_its_routes": "Ru(CO)4(g) → Ru(s) + 4 CO(g)", "steps": [{"step": "Ru(CO)4(g) → Ru(CO)4*", "rev-vdW-DF2": [-4.19, 0.0, 0.7, 2.8, 3.7], "r²SCAN+rVV10": [-4.85, 0.0, -1.1, 1.3, 2.9], "optB88-vdW": [-3.91, 0.0, 0.6, 2.7, 3.7], "RPBE": [-2.11, 0.0, 3.7, 3.7, 3.7]}, {"step": "Ru(CO)4* → Ru(CO)3* + CO*", "values": "as above"}, {"step": "Ru(CO)3* → Ru(CO)2* + CO*", "values": "as above"}, {"step": "Ru(CO)2* → Ru(CO)* + CO*", "values": "as above"}, {"step": "Ru(CO)* → Ru* + CO*", "values": "as above"}, {"step": "CO* → CO(g)", "times": "4", "values": "as above"}, {"step": "Ru* → Ru(s)", "values": "as above"}]}, "by_thermodynamics": {"about": "Each reactant's most favourable overall reaction by itself or with the film, whatever its rate, among the calculated solids and this network's gases, by rev-vdW-DF2's free energy at 300 °C.", "Ru3(CO)12": {"reaction": "Ru3(CO)12(g) → 3 Ru(s) + 6 C(s) + 6 CO2(g)", "electronic energy, and free energy at 200, 300 and 400 °C with each gas at 1 bar, in eV": {"rev-vdW-DF2": [-5.62, -7.98, -8.47, -8.93], "r²SCAN+rVV10": [-5.62, -7.99, -8.47, -8.94], "optB88-vdW": [-5.04, -7.4, -7.89, -8.35], "RPBE": [-4.58, -6.95, -7.43, -7.9]}, "agreement": "The functionals agree on the sign at 300 °C, where they differ by up to 1.04 eV, or 13% of its mean size."}, "N2O": {"reaction": "1/2 Ru(s) + N2O(g) → 1/2 RuO2(s) + N2(g)", "electronic energy, and free energy at 200, 300 and 400 °C with each gas at 1 bar, in eV": {"rev-vdW-DF2": [-2.04, -1.99, -1.97, -1.95], "r²SCAN+rVV10": [-2.28, -2.23, -2.21, -2.2], "optB88-vdW": [-2.26, -2.21, -2.19, -2.17], "RPBE": [-1.65, -1.6, -1.58, -1.56]}, "agreement": "The functionals agree on the sign at 300 °C, where they differ by up to 0.63 eV, or 32% of its mean size."}}, "decomposition_in_the_gas": {"method": "Single points in Gaussian bases in our DFT code, on PBE0-D3(BJ) structures, for the single steps that a search with the learned potential OrbMol-v2 found likeliest. Saddles have transition-state theory's rates, and bonds that break without one a ceiling, from rejoining at every collision. The rates are for 10 Pa of the vapour in 100 Pa of N2, and are forward ones alone, so less is lost where the products rejoin. Surfaces, chains and routes of several steps aren't counted, and can be far faster. Against 5 measured rates of silanes' and aluminium alkyls' eliminations at high pressure, the rates were off by a mean factor of 18.1 in ωB97M-V, 19.8 in PBE0-D3(BJ) and 86.0 in r²SCAN-D4. As free-energy barriers, in ωB97M-V, 8 differences between them of over 0.2 eV (0.68 on average) were 29% off, and 100% had the right sign. So ωB97M-V missed our pass mark (tenfold, with differences under 50% off and 85% right in sign). No transition metal's rate was checked, nor the slowing at low pressure. These rates aren't in the simulation.", "Ru3(CO)12": {"fastest_at_400_°C": "Ru(CO)4 → Ru(CO)3 + CO", "log10 of a ceiling on the calculated channels' forward rate per second at 200, 300 and 400 °C": {"ωB97M-V": [-1.8, 1.8, 3.9], "PBE0-D3(BJ)": [0.5, 3.7, 4.4], "r²SCAN-D4": [1.1, 4.1, 5.3], "ωB97M(2)": [-1.0, 2.4, 4.8]}, "notes_on_the_results": {"doubts": ["The splitting of Ru3(CO)12 isn't counted as decomposition. In ωB97M-V, under 0.1% of the formula units in 10 Pa are single Ru(CO)4 at 100 °C, and 94.7% at 400 °C. The total lacks their reactions with each other, and the oligomers' own channels, but for a neutral ligand's loss."]}}, "N2O": {"fastest_at_400_°C": "N2O → N2 + O", "doubts": ["Some of these results are doubtful; see the notes after them."], "log10 of a ceiling on the calculated channels' forward rate per second at 200, 300 and 400 °C": {"ωB97M-V": [-8.2, -5.2, -3.2], "PBE0-D3(BJ)": [-12.3, -8.5, -5.9], "r²SCAN-D4": [-14.2, -10.2, -7.3], "ωB97M(2)": [-8.5, -5.5, -3.4], "CCSD(T)": [-7.4, -4.6, -2.6]}, "notes_on_the_results": {"doubts": ["The fastest channel, N2O → N2 + O, needs a change of spin, so its real rate may be lower by many powers of ten."]}}}}, "simulated_growth": {"about": "Simulated every 25 °C. Growth is the metal's atoms a nm² in the last cycle, and counts from 0.15. It's unlimited, as in chemical vapour deposition, if it's over 30 or if a dose of the precursor by itself still deposits over a quarter as much after 200 to 1,900 s of it, on the shared steps, which lack any traps or routes that this cycle's add. That deposit may then still be changing, by tenfold or more. What one reactant deposits otherwise is named at about that share, and etching is a net loss of the metal. Such rates assume an endless supply of gas. Self-limited growth needn't be saturated, since the cycle may clear the residues that stop a reactant by itself. A window is where growth is self-limited, the metal's share of the deposit is within 9 at.% of the film's, the precursor doesn't go on depositing with its residues, and no foreign solid is named. One is named only if it's favoured at the end of every dose (in unlimited growth, of the precursor's), among the elements and the incomplete set of compounds, nearly all binary, that were calculated. The face also has to hold over one atom a nm² of each of its foreign elements, even if only in whole ligands, so a solid may be favoured within a window too. Of several, the one that gains most for each of its atoms is named, though another may be more stable. All four functionals put every checked deposition from a halide, a carbonyl or RuO4 too far uphill, by about half of its enthalpy's mean size, so a lack of growth, or etching, may be false even where they agree.", "doubt": "The precursor's carbon has no sink in the model's main runs, so any that stays shuts the face, and limits the growth by assumption. A lack of deposition by the precursor alone, or a window's upper end, is therefore no sign that it's stable. In the other limit, if its carbon can also become graphite with no barrier, which may be too easy, the precursor alone first goes on depositing at 100 °C in rev-vdW-DF2. Only bare C atoms and chains become graphite, so any other fragments can jam the face, and delay that by over 100 K. Whether rev-vdW-DF2 has a window rests on which adsorbates are assumed to crowd each other.", "rev-vdW-DF2": {"outcomes": {"50 to 75 °C": "self-limited growth", "100 to 275 °C": "unlimited growth", "300 to 650 °C": "unlimited growth, with solid C favoured"}, "°C": [100, 150, 200, 250, 300, 350, 400], "Ru in a cycle": [2.3, 42, 1200, 18000, 160000, 190000, 140000], "Ru from the precursor alone, with no sink for its carbon": [1.7, 39, 1200, 18000, 160000, 190000, 140000], "Ru from the precursor alone, if its residues can form solids, and its carbon graphite, with no barrier": [1.7, 39, 1200, 18000, 160000, 190000, 140000], "C left in broken ligands by its first dose": [0, 0, 0, 0, 0, 0, 0]}, "r²SCAN+rVV10": {"outcomes": {"50 to 75 °C": "no growth of Ru, with solid RuO2 favoured", "100 °C": "self-limited growth", "125 to 325 °C": "unlimited growth", "350 to 650 °C": "unlimited growth, with solid C favoured"}, "°C": [100, 150, 200, 250, 300, 350, 400], "Ru in a cycle": [0.34, 5.7, 89, 1800, 22000, 170000, 220000], "Ru from the precursor alone, with no sink for its carbon": [0.059, 4.5, 86, 1800, 22000, 170000, 220000], "Ru from the precursor alone, if its residues can form solids, and its carbon graphite, with no barrier": [0.059, 4.5, 86, 1800, 22000, 170000, 220000], "C left in broken ligands by its first dose": [0, 0, 0, 0, 0, 0, 0.009], "at_75_°C_where_the_cycles_give_no_growth": {"left_on_each_nm2": {"O*": 13, "Ru(CO)4*": 3.2, "CO*": 0.38, "N*": 0.25}, "most_limiting_step": "CO* + O* → CO2*, in the dose and purge of N2O. Its barrier on the bare face is 1.85 eV. Made ten times faster both ways, it raises the growth a few cycles later from 0.022 to 0.066, the most of 8 tried that pile up no residue. Over the last 20 of 200 more cycles the mean growth is 0.066 with that haste, and 0.022 without."}}, "optB88-vdW": {"outcomes": {"50 °C": "self-limited growth", "75 to 300 °C": "unlimited growth", "325 to 650 °C": "unlimited growth, with solid C favoured"}, "°C": [100, 150, 200, 250, 300, 350, 400], "Ru in a cycle": [3.0, 130, 3200, 42000, 250000, 200000, 140000], "Ru from the precursor alone, with no sink for its carbon": [2.2, 130, 3200, 42000, 250000, 200000, 140000], "Ru from the precursor alone, if its residues can form solids, and its carbon graphite, with no barrier": [2.2, 130, 3200, 42000, 250000, 200000, 140000], "C left in broken ligands by its first dose": [0, 0, 0, 0, 0, 0, 0]}, "RPBE": {"outcomes": {"50 to 650 °C": "unlimited growth"}, "°C": [100, 150, 200, 250, 300, 350, 400], "Ru in a cycle": [1200, 21000, 140000, 160000, 150000, 140000, 140000], "Ru from the precursor alone, with no sink for its carbon": [1200, 21000, 140000, 160000, 150000, 140000, 140000], "Ru from the precursor alone, if its residues can form solids, and its carbon graphite, with no barrier": [1200, 21000, 140000, 160000, 150000, 140000, 140000], "C left in broken ligands by its first dose": [0, 0, 0, 0, 0, 0, 0]}, "rev-vdW-DF2, if every adsorbate crowds every other": {"50 to 100 °C": "no growth of Ru, with solid RuO2 favoured", "125 to 375 °C": "unlimited growth", "400 to 475 °C": "no growth of Ru, with solid RuO2 favoured", "500 °C": "etching, with solid RuO2 favoured", "525 to 650 °C": "unlimited growth, with solid C favoured"}}, "one_simulated_cycle": {"about": "Cycle 100 of rev-vdW-DF2's simulation at 75 °C, on each nm². Only the largest amounts are given.", "doses": [{"dose": "Ru3(CO)12", "gases_given_off_less_taken_up": {"CO2(g)": 1.4, "CO(g)": 0.91, "Ru3(CO)12(g)": -0.25}, "left_after_its_purge": {"CO*": 10, "O*": 9.0, "N*": 0.64, "NO*": 0.64, "Ru(CO)4*": 0.35}}, {"dose": "N2O", "gases_given_off_less_taken_up": {"N2O(g)": -2.1, "N2(g)": 2.1, "CO2(g)": 0.65}, "left_after_its_purge": {"CO*": 11, "O*": 10, "N*": 0.64, "NO*": 0.64}}]}, "simulated_window_up_to_400_°C": {"rev-vdW-DF2": "50 to 75 °C", "r²SCAN+rVV10": "100 °C", "optB88-vdW": "50 °C", "RPBE": "none", "agreement": "The functionals disagree on whether there is one.", "rev-vdW-DF2, if every adsorbate crowds every other": "none", "what the precursor's own deposition leaves of each window if its carbon can also become graphite with no barrier": {"rev-vdW-DF2": "50 to 75 °C", "r²SCAN+rVV10": "100 °C", "optB88-vdW": "50 °C"}}}